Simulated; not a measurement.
{"formula": "Cu3Se2", "space_group": "P-42_1m", "property": "magnetic moments under pressure", "method": {"name": "r²SCAN, from cells of slightly less and more volume with the shape and atoms relaxed, at 0 K", "program": "dft", "known_error": "In our tests of r²SCAN on three strongly magnetic metals, the net moment's fall with pressure was within 12% of the measured one in two of them, but three times too small in YFe₂, and in 29 crystals whose d ln m/d ln V was 1 or more, another meta-GGA found no magnetic order in half, and typically differed by a factor of two in the rest."}, "caution": "The crystal's structure or ground state is in some doubt; see the notes after the results.", "values": {"log_moment_slope_with_log_volume": 1.68, "hydrostatic_bulk_modulus_GPa": 82.1}, "structure": {"cell": {"a": 6.336, "c": 4.32}, "sites": [["Cu", "2a", 0, 0, 0], ["Cu", "4e", 0.145, 0.645, 0.2396], ["Se", "4e", 0.2697, 0.7697, 0.7356]], "relaxed_in": "r²SCAN", "starting_structure": "a measured one from the Crystallography Open Database"}, "ground_state": {"method": "r²SCAN", "program": "dft", "energy_above_hull_meV_per_atom": 0, "magnetic_order": "ferromagnetic", "kind_of_order_is_decided_in_this_method": false}, "notes_on_the_results": {"notes": ["With 2% less and more volume (steps of 0.02 in ln V), and the shape and atoms relaxed, in the same magnetic order, the pressure changes by +1.71 and −1.57 GPa, which is a bulk modulus of 82.1 GPa. Each 1% of volume changes a by 0.40% and c by 0.20%.", "The integral of the spin density's size, which is 0.12 μB per atom, changes by −3.64% when squeezed and by +3.10% when stretched, so d ln m/d ln V is 1.68. The net moment changes by −0.019 and +0.016 μB per formula unit.", "The remaining notes are on the crystal's structure and ground state.", "The magnetic order is undecided, since the lowest states are too close to rank with confidence. DFT often gives a metal weak moments that the real one lacks, so this one's may not be real."]}, "run_times": {"this_property": ["r²SCAN relaxation in a fixed cell, 7 runs (10 atoms, 504 k-points, spin-polarised): from 17 s (1 step) to 46 s (4 steps) on 16 vCPUs (AMD EPYC), summing to 3.8 min."]}}